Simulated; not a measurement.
{"formula": "NdMoBO6", "space_group": "P2_1/c", "property": "band gap under pressure", "method": {"name": "r²SCAN, from cells of slightly less and more volume with the shape and atoms relaxed, at 0 K", "program": "our DFT code", "known_error": "In our tests of r²SCAN on nine mostly stiff crystals without moments, the gap's dE/d ln V was on average 1.0 eV from the measured one and its dE/dP 7 meV per GPa, though a soft crystal's error per GPa can be many times that; none of those tests used our PAW files with 4f in the core."}, "notes": ["With 4f held in the core, the band edges are those of the other electrons, and the real crystal may have a 4f level between them.", "The remaining notes are on the crystal's structure and ground state.", "Nd is calculated as trivalent, with its 4f electrons held in the core, so their moment and levels are left out. Its PAW file is pslibrary's, regenerated with an added f projector that was set by agreement with VASP.", "The gap in r²SCAN is usually too narrow, but the 4f levels that are left out, above all Pr's and Tb's, can really lie inside a wide gap, and make the real one narrower still."], "caution": "Some of these results are doubtful; see the notes after them.", "values": {"gap_slope_with_pressure_meV_per_GPa": -66.3, "gap_slope_with_log_volume_eV": 5.28, "least_direct_gap_slope_with_log_volume_eV": null, "hydrostatic_bulk_modulus_GPa": 79.6}, "structure": {"cell": {"a": 10.204, "b": 4.137, "c": 11.905, "beta": 116.6}, "sites": [["Nd", "4e", 0.1958, 0.2073, 0.0292], ["Mo", "4e", 0.3541, 0.6981, 0.8167], ["B", "4e", 0.0024, 0.6654, 0.8088], ["O", "4e", 0.0016, 0.7274, 0.4137], ["O", "4e", 0.0321, 0.1609, 0.3012], ["O", "4e", 0.2627, 0.7162, 0.4108], ["O", "4e", 0.2572, 0.7128, 0.1488], ["O", "4e", 0.3369, 0.2231, 0.2999], ["O", "4e", 0.4572, 0.2263, 0.1076]], "relaxed_in": "r²SCAN", "starting_structure": "a measured one from the Crystallography Open Database"}, "ground_state": {"method": "r²SCAN", "program": "our DFT code", "energy_above_hull_meV_per_atom": 14, "band_gap_eV": 3.98, "magnetic_order_without_4f_moments": "none"}, "notes_on_the_results": {"notes": ["With 2% less and more volume (steps of 0.02 in ln V), and the shape and atoms relaxed, the pressure changes by +1.89 and −1.29 GPa, which is a bulk modulus of 79.6 GPa. Each 1% of volume changes a by 0.38%, b by 0.57% and c by 0.22%, and the angles too.", "The r²SCAN gap changes by −110 meV when squeezed and by +101 meV when stretched, so dE/d ln V is 5.28 eV and dE/dP is −66.3 meV per GPa.", "The least direct gap changes by −97 meV when squeezed and by +69 meV when stretched. Those make no single slope. The squeezed side alone gives a dE/d ln V of 4.87 eV and the stretched side 3.45, and neither counts as a result."]}, "run_times": {"this_property": ["Our DFT code, r²SCAN relaxation in a fixed cell, 9 runs (36 atoms, 100 k-points): from 44 s (4 steps) to 71 s (8 steps) on 16 vCPUs (AMD EPYC), summing to 8.8 min.", "Our DFT code, r²SCAN single point with band energies, 3 runs (36 atoms, 24 k-points): from 11 s (bands at 35 k-points) to 15 s (bands at 36 k-points) on 16 vCPUs (AMD EPYC), summing to 40 s.", "Together these used 2.5 vCPU-hours."]}}